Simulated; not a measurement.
{"formula": "Mo2BC", "space_group": "Cmcm", "property": "the elastic constants, and the bulk, shear and Young's moduli", "method": {"name": "small strains, starting from the crystal as relaxed in vdW-DF2", "program": "VASP 6.6.1", "run_in": "vdW-DF2", "as_run": ["VASP strained the relaxed crystal, in vdW-DF2."], "in_general": "The cell is strained slightly along each independent direction, its atoms are relaxed, and the elastic constants are read from the stresses, in the ground state's own method and magnetic order. The moduli are Hill's means for a dense polycrystal at 0 K. They say how a perfect crystal gives at first, and nothing of when it yields or breaks. Our DFT code, VASP or ABINIT gives the forces and stresses, and our own scripts fit the constants to them. Outside our DFT code they also relax the atoms, and they correct VASP's stress for its cutoff."}, "notes": ["VASP strained the relaxed crystal, in vdW-DF2."], "structure": {"cell": {"a": 3.165, "b": 17.861, "c": 3.116}, "sites": [["Mo", "4c", 0, 0.0718, 0.25], ["Mo", "4c", 0, 0.3154, 0.25], ["B", "4c", 0, 0.4733, 0.25], ["C", "4c", 0, 0.1911, 0.25]], "relaxed_in": "vdW-DF2", "starting_structure": "a calculated one from the Materials Project"}, "values": {"bulk_modulus_in_GPa": null, "shear_modulus_in_GPa": null, "Young's_modulus_in_GPa": null}, "notes_on_the_results": {"notes": ["Stiffness: no result. A strained cell's calculation didn't finish."]}, "run_times": {"this_calculation": ["The learned potential PET-OMat, finite-difference Hessian to precondition DFT's relaxation, 3 runs (8 atoms): 8 to 10 s each on 4 vCPUs (AMD EPYC), summing to 26 s.", "VASP, vdW-DF2 relaxation in a fixed cell for the elastic constants, 2 runs (8 atoms, 9,702 k-points, 5 steps): 1.9 to 3.9 h each on 16 vCPUs (AMD EPYC).", "VASP, vdW-DF2 relaxation in a fixed cell for the elastic constants, unfinished (8 atoms, 9,702 k-points): 6.0 h on 16 vCPUs (Intel Xeon).", "Together these used 188 vCPU-hours."]}}